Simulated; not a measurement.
{"formula": "Ca3Ag2Au4", "space_group": "C2/m", "property": "relaxed structure and formation energy", "method": {"name": "r²SCAN", "program": "dft", "known_error": "On alloys and other crystals with few anions or none in our tests, it missed measured formation enthalpies by 0.05 eV per atom and volumes by 1.5% on average. Its competing phases and elements may have used any of our builds. Put on one zero, their energies agreed within 0.13 meV per atom in nine of ten, but about one magnetic run in fifty ended in another state."}, "notes": ["A learned potential took the relaxation's first steps, and DFT finished it. No distortion of lower symmetry was looked for, except any that an order of spins or orbitals brings, so the crystal may be unstable against one.", "The values with spin–orbit coupling rest on a further run, with no atom moved. All the others leave it out.", "The hull is built from a list of measured and predicted phases of these elements, in the same method. Most of those were relaxed by a learned potential and then loosely by DFT, which in a few left the potential's cell as it was.", "In our tests the cohesive energies of 22 transition metals missed by 0.4 eV per atom on average, and a compound carries its elements' errors in proportion.", "The states at the Fermi level are averaged over about 0.1 eV.", "A label such as Ca1 counts that element's sites, in the structure's order.", "The formation energy is relative to fcc Ca, fcc Ag and fcc Au.", "Our list of phases has no other structure of this formula, so none was compared."], "structure": {"cell": {"a": 10.848, "b": 4.677, "c": 8.906, "beta": 115.15}, "sites": [["Ca", "2a", 0, 0, 0], ["Ca", "4i", 0.3509, 0, 0.3148], ["Ag", "4i", 0.3508, 0, 0.6847], ["Au", "4i", 0.0737, 0, 0.4063], ["Au", "4i", 0.2793, 0, 0.941]], "relaxed_in": "r²SCAN", "before_relaxation": {"source": "a calculated one from the Alexandria database", "space_group": "C2/m", "cell": {"a": 10.871, "b": 4.76, "c": 8.984, "beta": 115.69}, "sites": [["Ca", "2a", 0, 0, 0], ["Ca", "4i", 0.346, 0, 0.3183], ["Ag", "4i", 0.3607, 0, 0.6943], ["Au", "4i", 0.0718, 0, 0.404], ["Au", "4i", 0.2807, 0, 0.9438]]}}, "values": {"formation_energy_eV_per_atom": -0.614, "energy_above_hull_meV_per_atom": 31, "cohesive_energy_eV_per_atom": 3.47, "band_gap_eV": 0.0, "states_at_fermi_level_per_eV_per_atom": 0.31, "unenhanced_sommerfeld_coefficient_mJ_per_K2_per_mol_of_atoms": 0.74, "density_g_per_cm3": 9.13, "volume_Å3_per_atom": 22.72, "magnetic_order": "none", "formation_energy_with_spin_orbit_eV_per_atom": -0.613, "band_gap_with_spin_orbit_eV": 0.0, "states_at_fermi_level_with_spin_orbit_per_eV_per_atom": 0.32, "dimensions_of_bonding": 3, "is_polar": false, "nearest_neighbours_Å": {"Ag–Au": 2.71, "Ca–Au": 3.08}, "neighbours": {"Ca1": "8 Au (4 at 3.23, 2 at 3.29 and 2 at 3.36 Å), 4 Ag at 3.48 Å and 2 Ca at 3.64 Å", "Ca2": "8 Au at 3.08 to 3.43 Å, 4 Ag (2 at 3.20, 1 at 3.23 and 1 at 3.29 Å) and 2 Ca at 3.50 and 3.64 Å", "Ag": "4 Au (3 at 2.71 and 1 at 2.97 Å) and 6 Ca at 3.20 to 3.48 Å", "Au1": "3 Ag (2 at 2.71 and 1 at 2.97 Å), 1 Au at 2.76 Å and 6 Ca at 3.21 to 3.43 Å", "Au2": "1 Ag at 2.71 Å, 2 Au at 2.75 Å and 6 Ca at 3.08 to 3.29 Å"}, "shortest_distances_of_other_pairs_Å": {"Ag–Ag": 3.87}, "lowest_mixture_of_other_formulas": [{"formula": "CaAgAu", "space_group": "Pnma", "share_of_atoms": 0.5, "formation_energy_eV_per_atom": -0.579, "structure_is_by_analogy": true}, {"formula": "Ca3Au5", "space_group": "P-62m", "share_of_atoms": 0.444, "formation_energy_eV_per_atom": -0.8, "structure_is_from": "Alexandria"}, {"formula": "Ag", "share_of_atoms": 0.056}], "energy_above_that_mixture_meV_per_atom": 31}, "notes_on_the_results": {"notes": ["No lower state came from starting with parallel spins."]}, "run_times": {"relaxation_and_ground_state": ["The learned potential PET-MAD, first guess at the structure, which DFT may not use (9 atoms): 10 s on 4 vCPUs (AMD EPYC).", "r²SCAN single point, 2 runs (9 atoms): 16 s (192 k-points, light settings) and 32 s (60 k-points, spin-polarised) on 4 vCPUs (Intel Xeon).", "r²SCAN single point, 3 runs (9 atoms): from 16 s (192 k-points, spin-polarised, light settings) to 17 s (432 k-points) on 16 vCPUs (Intel Xeon), summing to 49 s.", "r²SCAN relaxation, 2 runs (9 atoms, 5 steps): 18 s (192 k-points) and 31 s (432 k-points) on 16 vCPUs (Intel Xeon).", "r²SCAN single point with band energies (9 atoms, 240 k-points, bands at 315 k-points): 30 s on 16 vCPUs (Intel Xeon).", "r²SCAN single point with density of states (9 atoms, 100 k-points, 800-point k-mesh for the density of states): 26 s on 16 vCPUs (Intel Xeon).", "r²SCAN+SOC single point with density of states (9 atoms, 100 k-points, 800-point k-mesh for the density of states): 69 s on 16 vCPUs (Intel Xeon).", "Together these used 63 vCPU-minutes."]}}